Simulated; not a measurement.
{"material": "amorphous SiO₂/largely crystalline HfO₂ with an oxide layer of 50% Ga and 50% Lu", "family": "dipole layers between amorphous silica and largely crystalline hafnia", "design": {"dopant": "Ga", "codopant": "Lu", "share": 50}, "added_cations_1e14_per_cm2": {"Ga": 3.63, "Lu": 3.63}, "method": "Learned potentials made this structure. NEP89 quenched the two films, and PET-MAD relaxed them, and then, with every mass set to 25 u, melted the middle of the stack at 5000 K, held it at 3200 K for 4.5 ps, cooled it to 1400 K in 9 ps and then to 100 K, and relaxed it. r²SCAN at 500 eV (PAW, Γ point, dipole correction) then relaxed it for up to 12 steps, towards 0.12 eV/Å. Atoms tagged 0 stayed where the potentials put them, and those tagged 2 moved as one body. The undoped stacks' and crystalline oxides' values were calculated beforehand in the DFT code, with the same PAW files. A threshold shift is the vacuum step of a blank, which is the same stack with a layer of HfO₂, less this stack's.", "check_against_measurements": "This method missed its check: for six elements, differences between mean shifts were 0.32 V off, where 0.25 was allowed and predicting no change gives 0.44. That supports a large change's direction, and not its size. The other quantities are unchecked. No measured shift was compared for Ga. No measured shift was compared for Lu.", "limits": "There is no silicon channel, gate metal or fixed charge, and the layer was put at the interface by hand. The potentials have no explicit long-range electrostatics. PET-MAD's energies favour large dipoles more than r²SCAN's do, so it probably exaggerates differences between layers. The slab's free faces can set its gap. The melt's height is fixed by an assumed volume for each oxide, which the added thickness mostly repeats.", "note": "This is one small glass. Its step scatters from glass to glass by 0.6 to 1.2 V, depending on the layer, so only the mean of many is a prediction. A state's shares are as the DFT code divides it among the atoms, and another division would give other shares.", "zero_of_the_shifts": "The blank only adds HfO₂ to HfO₂, which should shift nothing, yet its vacuum step lies 0.26 ± 0.05 V from that of the stack with no layer, for an unknown cause. So the zero of these shifts is unsure by about that much, and those from the blank were mostly more negative than the measured ones.", "threshold_shift_of_all_cells_V": {"mean": 0.022, "standard_error": 0.071, "cells": 127, "mean_from_the_stack_with_no_layer": 0.288}, "r2SCAN": {"vacuum_step_hafnia_less_silica_eV": -1.217, "slab_gap_eV": 3.632, "highest_filled_state_shares": {"O": 0.93, "Si": 0.0, "Hf": 0.02, "Lu": 0.03, "Ga": 0.02}, "lowest_empty_state_shares": {"O": 0.53, "Si": 0.01, "Hf": 0.16, "Lu": 0.05, "Ga": 0.25}, "threshold_shift_V": 0.267, "largest_force_left_eV_per_angstrom": 1.19, "dopants": {"Ga": {"effective_coordination_number": 3.65, "oxygen_bond_angstrom": 1.84, "share_of_its_oxygens_on_Si": 0.33, "share_of_its_oxygens_on_Hf": 0.47}, "Lu": {"effective_coordination_number": 4.93, "oxygen_bond_angstrom": 2.21, "share_of_its_oxygens_on_Si": 0.4, "share_of_its_oxygens_on_Hf": 0.55}}, "Si_O_Si_bridges": 43, "oxygens_on_one_Si": 10, "O_O_bonds": 0}, "structure_from_the_learned_potentials": {"cell_angstrom": [10.5, 10.5, 29.0], "elements": "O O O O Si O O Si O O O Si O O Si O O Si O O O O O O O O O O Si O Si O Si O O Si O Si O O O O Si O Si O O Si O O Si Si Si O O Si O O O O O Si Si O Si Si O Si Si Si O O O O O O O O O O Hf Hf Hf Hf Hf O Hf O O Hf Hf O O O O O O O O Hf O O O Hf Hf O Hf O O Hf Hf O Hf O O Hf O O O O O O Hf O O Hf Hf Hf O O Hf Hf Hf O Hf O O O O O O O O O O Lu O Ga Ga Lu O Lu O O O Lu Ga O Ga O O O O O", "tags": "01000010101100001000110010110110011101110110101010101000111111100011011021212121222121112212122222112212122111122221211112211211211122221111122111111111111111111111", "positions_angstrom": [[1.927, 1.31, 7.77], [7.663, 9.674, 12.673], [3.949, 4.829, 5.999], [0.362, 1.265, 5.649], [1.901, 1.433, 6.137], [4.692, 8.739, 5.515], [6.363, 5.135, 13.222], [2.369, 4.428, 6.129], [9.527, 0.339, 11.226], [0.579, 6.617, 7.572], [0.004, 6.453, 11.76], [5.363, 4.799, 12.002], [9.398, 4.539, 7.35], [5.057, 4.369, 8.199], [8.849, 8.543, 6.194], [2.846, 0.21, 5.622], [0.804, 9.484, 12.522], [0.757, 1.27, 8.886], [10.086, 7.746, 5.473], [2.122, 8.178, 5.994], [10.225, 8.552, 10.112], [8.673, 4.714, 11.696], [7.41, 8.107, 5.562], [7.438, 3.297, 8.575], [5.115, 2.372, 9.742], [5.612, 6.641, 6.808], [4.747, 7.902, 9.643], [2.429, 7.206, 10.779], [5.364, 5.053, 6.768], [9.52, 4.944, 14.811], [3.708, 2.17, 12.66], [6.166, 9.104, 7.633], [8.04, 3.655, 7.098], [2.428, 2.082, 11.688], [10.403, 5.109, 9.635], [8.804, 8.231, 9.387], [9.86, 1.13, 8.082], [0.271, 9.81, 10.999], [4.647, 0.25, 18.006], [0.696, 2.598, 9.867], [2.357, 2.89, 5.575], [7.762, 9.312, 9.988], [6.194, 6.094, 14.51], [6.804, 4.389, 6.287], [1.231, 3.108, 11.327], [1.598, 4.3, 7.584], [4.263, 8.598, 12.239], [5.981, 8.136, 6.325], [7.079, 1.136, 10.964], [1.528, 5.65, 5.374], [5.502, 1.118, 10.665], [9.491, 1.085, 6.494], [6.003, 3.636, 9.294], [8.904, 10.156, 6.043], [3.611, 9.394, 7.821], [0.962, 7.053, 6.055], [4.401, 3.622, 12.598], [1.862, 4.618, 11.348], [8.403, 6.754, 9.96], [0.227, 3.004, 12.624], [4.764, 1.084, 12.106], [7.986, 10.336, 11.264], [4.031, 7.539, 11.063], [8.875, 8.168, 7.768], [4.966, 9.235, 8.712], [0.256, 5.11, 8.088], [6.218, 4.419, 10.683], [9.409, 5.764, 10.738], [3.306, 9.262, 6.221], [1.641, 6.178, 11.76], [5.083, 10.397, 9.76], [8.444, 2.309, 6.274], [2.615, 6.617, 23.564], [2.191, 9.056, 14.75], [2.611, 1.368, 23.567], [9.57, 0.535, 15.148], [6.113, 9.057, 23.623], [9.444, 2.711, 19.806], [4.36, 1.407, 21.613], [1.938, 6.57, 13.303], [9.614, 5.246, 22.092], [4.363, 2.66, 23.197], [0.864, 7.909, 23.194], [9.763, 4.242, 18.448], [7.862, 7.91, 23.194], [2.507, 0.603, 16.457], [1.058, 7.064, 19.481], [9.572, 0.117, 19.959], [7.862, 1.41, 21.612], [0.864, 2.659, 23.195], [0.656, 1.52, 19.486], [2.614, 9.057, 23.626], [2.504, 0.432, 19.674], [0.865, 4.131, 21.806], [0.859, 1.408, 21.611], [2.614, 3.808, 23.624], [9.612, 6.614, 23.565], [7.86, 6.659, 21.61], [0.938, 8.68, 17.955], [2.812, 9.644, 17.951], [6.112, 6.616, 23.564], [9.614, 3.805, 23.618], [9.542, 7.923, 19.56], [2.616, 10.496, 22.098], [9.559, 9.38, 18.191], [6.113, 1.367, 23.567], [6.113, 5.246, 22.094], [6.262, 2.739, 19.207], [9.542, 5.413, 20.036], [7.84, 6.698, 19.504], [4.582, 1.564, 19.517], [7.863, 9.382, 21.807], [6.113, 10.496, 22.097], [9.614, 9.054, 23.618], [6.114, 3.808, 23.621], [7.788, 1.52, 19.511], [4.361, 6.657, 21.608], [1.207, 0.08, 9.916], [2.813, 8.13, 19.543], [3.515, 3.041, 18.95], [8.287, 8.366, 16.945], [4.363, 4.13, 21.807], [4.363, 7.908, 23.194], [6.236, 0.255, 20.043], [2.542, 3.636, 16.206], [7.864, 2.66, 23.195], [6.073, 9.402, 17.456], [8.696, 6.449, 15.794], [4.363, 9.38, 21.808], [2.605, 5.629, 19.901], [2.568, 4.456, 17.941], [4.468, 6.845, 19.305], [9.615, 10.495, 22.095], [0.867, 9.382, 21.808], [2.614, 5.245, 22.094], [7.863, 4.132, 21.806], [4.263, 8.329, 17.451], [8.378, 5.691, 17.781], [6.155, 5.596, 19.944], [7.838, 0.29, 17.778], [0.788, 5.715, 17.969], [9.614, 1.363, 23.567], [0.862, 6.656, 21.61], [0.977, 3.174, 18.447], [9.912, 7.894, 14.816], [1.325, 0.439, 14.603], [5.232, 2.566, 16.377], [0.951, 8.005, 13.806], [3.553, 2.145, 15.95], [6.088, 4.066, 17.411], [4.519, 6.081, 11.591], [8.13, 9.319, 14.609], [8.462, 2.967, 17.357], [3.153, 1.659, 14.116], [7.414, 7.222, 14.426], [4.286, 8.66, 14.29], [9.076, 1.413, 16.646], [4.767, 6.733, 14.701], [9.638, 4.337, 13.16], [6.052, 9.51, 15.488], [4.385, 5.487, 17.861], [6.819, 5.338, 15.814], [10.492, 0.724, 17.723], [6.327, 7.967, 18.963]]}, "structure_after_r2SCAN": {"cell_angstrom": [10.5, 10.5, 29.0], "elements": "O O O O Si O O Si O O O Si O O Si O O Si O O O O O O O O O O Si O Si O Si O O Si O Si O O O O Si O Si O O Si O O Si Si Si O O Si O O O O O Si Si O Si Si O Si Si Si O O O O O O O O O O Hf Hf Hf Hf Hf O Hf O O Hf Hf O O O O O O O O Hf O O O Hf Hf O Hf O O Hf Hf O Hf O O Hf O O O O O O Hf O O Hf Hf Hf O O Hf Hf Hf O Hf O O O O O O O O O O Lu O Ga Ga Lu O Lu O O O Lu Ga O Ga O O O O O", "tags": "01000010101100001000110010110110011101110110101010101000111111100011011021212121222121112212122222112212122111122221211112211211211122221111122111111111111111111111", "positions_angstrom": [[1.927, 1.31, 7.77], [7.011, 9.719, 12.475], [3.949, 4.829, 5.999], [0.362, 1.265, 5.649], [1.901, 1.433, 6.137], [4.692, 8.739, 5.515], [6.647, 5.458, 13.024], [2.369, 4.428, 6.129], [9.394, -0.195, 11.648], [0.579, 6.617, 7.572], [0.067, 6.254, 11.848], [5.564, 5.032, 11.934], [9.398, 4.539, 7.35], [5.057, 4.369, 8.199], [8.849, 8.543, 6.194], [2.846, 0.21, 5.622], [1.112, 9.349, 12.368], [0.757, 1.27, 8.886], [10.086, 7.746, 5.473], [2.122, 8.178, 5.994], [10.27, 8.389, 10.088], [8.865, 4.433, 11.67], [7.41, 8.107, 5.562], [7.438, 3.297, 8.575], [5.234, 2.493, 9.84], [5.612, 6.641, 6.808], [4.77, 7.88, 9.584], [2.413, 7.187, 10.728], [5.364, 5.053, 6.768], [10.014, 5.003, 14.687], [4.103, 2.284, 12.539], [6.166, 9.104, 7.633], [8.04, 3.655, 7.098], [2.819, 2.152, 11.587], [10.526, 5.042, 9.643], [8.858, 8.046, 9.374], [9.86, 1.13, 8.082], [0.3, 9.613, 11.032], [5.321, 0.488, 17.364], [0.858, 2.568, 9.906], [2.357, 2.89, 5.575], [7.744, 9.059, 9.959], [6.769, 6.666, 14.091], [6.804, 4.389, 6.287], [1.523, 3.08, 11.309], [1.598, 4.3, 7.584], [4.143, 8.844, 11.95], [5.981, 8.136, 6.325], [7.31, 1.045, 10.581], [1.528, 5.65, 5.374], [5.704, 1.148, 10.517], [9.491, 1.085, 6.494], [6.058, 3.754, 9.291], [8.904, 10.156, 6.043], [3.611, 9.394, 7.821], [0.962, 7.053, 6.055], [4.794, 3.723, 12.521], [2.036, 4.628, 11.367], [8.492, 6.568, 9.955], [0.603, 2.901, 12.655], [5.156, 1.128, 12.058], [7.845, 10.13, 11.158], [3.991, 7.596, 10.992], [8.875, 8.168, 7.768], [4.966, 9.235, 8.712], [0.256, 5.11, 8.088], [6.333, 4.699, 10.547], [9.499, 5.589, 10.76], [3.306, 9.262, 6.221], [1.737, 6.178, 11.801], [5.07, 10.469, 9.682], [8.444, 2.309, 6.274], [3.406, 6.859, 22.813], [2.874, 9.498, 14.621], [3.402, 1.61, 22.816], [9.915, 0.849, 14.463], [6.904, 9.299, 22.871], [10.337, 2.935, 19.133], [5.151, 1.649, 20.861], [2.124, 6.63, 13.298], [10.405, 5.488, 21.341], [5.154, 2.903, 22.446], [1.655, 8.151, 22.443], [10.495, 4.456, 17.773], [8.653, 8.152, 22.443], [3.094, 1.11, 16.427], [1.733, 7.277, 18.802], [10.443, 0.39, 19.165], [8.653, 1.652, 20.861], [1.654, 2.901, 22.444], [1.538, 1.735, 18.623], [3.405, 9.3, 22.875], [3.28, 0.598, 19.106], [1.656, 4.373, 21.055], [1.65, 1.651, 20.859], [3.404, 4.051, 22.873], [10.403, 6.856, 22.813], [8.651, 6.902, 20.858], [1.681, 8.945, 17.337], [3.593, 9.777, 17.415], [6.902, 6.858, 22.813], [10.404, 4.047, 22.866], [10.326, 8.21, 18.98], [3.406, 10.738, 21.346], [10.304, 9.582, 17.527], [6.904, 1.61, 22.816], [6.904, 5.488, 21.342], [6.998, 3.046, 18.78], [10.414, 5.709, 19.301], [8.576, 7.062, 18.765], [5.337, 1.878, 18.794], [8.654, 9.625, 21.055], [6.904, 10.738, 21.346], [10.405, 9.296, 22.867], [6.905, 4.05, 22.87], [8.587, 1.862, 18.806], [5.152, 6.9, 20.856], [1.008, 0.062, 9.934], [3.491, 8.356, 18.97], [4.091, 3.242, 18.275], [8.756, 8.354, 16.855], [5.154, 4.373, 21.056], [5.154, 8.15, 22.443], [7.03, 0.475, 19.23], [3.374, 3.969, 15.479], [8.654, 2.903, 22.444], [6.85, 9.673, 17.187], [9.304, 6.726, 15.377], [5.154, 9.623, 21.057], [3.317, 5.849, 19.189], [3.239, 4.76, 17.225], [5.171, 7.112, 18.656], [10.406, 10.738, 21.344], [1.658, 9.624, 21.057], [3.404, 5.488, 21.343], [8.654, 4.374, 21.054], [5.111, 8.504, 17.048], [8.983, 5.764, 17.223], [6.935, 5.79, 19.151], [8.603, 0.477, 17.191], [1.482, 5.978, 17.227], [10.404, 1.606, 22.816], [1.653, 6.899, 20.859], [1.661, 3.386, 17.526], [10.567, 8.311, 14.868], [1.787, 0.819, 14.775], [5.999, 2.843, 16.105], [1.67, 8.303, 13.824], [4.309, 2.426, 15.714], [6.847, 4.501, 17.044], [4.544, 6.208, 11.631], [8.627, 9.623, 13.99], [9.005, 3.113, 16.933], [3.741, 1.676, 14.007], [8.245, 7.441, 13.804], [5.094, 9.583, 13.583], [9.493, 1.643, 15.992], [5.559, 7.663, 14.114], [10.016, 4.297, 13.068], [6.918, 9.914, 15.197], [5.044, 5.739, 17.208], [7.283, 5.997, 15.482], [11.139, 0.96, 16.783], [6.958, 8.282, 18.748]]}, "run_times": ["melt and quench of 2 cells with the learned potential PET-MAD, 64 runs (164 atoms): 2,019 to 6,539 s each on 4 vCPUs (AMD EPYC, Intel Xeon).", "r²SCAN relaxation, 128 runs (164 atoms): 152 to 1,283 s each on 16 vCPUs (AMD EPYC, Intel Xeon).", "HSE06 single point, 3 runs (164 atoms): 629 to 732 s each on 16 vCPUs (AMD EPYC)."]}